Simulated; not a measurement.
{"material": "Ccce AuSn₄(110) on P6₃/mmc Ru(0001)", "family": "joints between two conductors", "design": {"substrate": "Ru", "film": "AuSn4", "fit": 1}, "method": "One abrupt interface between two stoichiometric slabs in vacuum, at 0 K, with the film strained to the substrate. Indices are on the axes of each space group's standard setting. Each crystal was relaxed beforehand in r²SCAN+rVV10 in VASP. The learned potential PET-MAD ranked its faces and endings, and with D3 chose the arrangement, and but for magnetic metals and some other magnets set the film's thinning and inner displacements and each slab's far face, which DFT holds as they are. r²SCAN+rVV10 in our DFT code (PAW, 480 eV, dipole correction) relaxed up to 6 Å on each side of the interface, and the same atoms of each slab alone, for up to three pairs of endings. The values are those of the pair with the highest work of separation less the cost of its two cuts, which is the potential's less what the bare slabs gain in DFT.", "check_against_measurements": {"summary": "The works were compared with published values for 30 pairs. The 6 pairs of solid elements, whose values rest on estimated surface energies, were 0.27 J/m² off (root mean square), but the 24 of a metal on a carbide, nitride or boride, mostly measured as liquid drops and then raised by 28% (the median by which the solid metals' calculated surface energies exceed their liquids' measured surface tensions), were 1.3 J/m² too high on average, and their differences hardly beat predicting none (1.15 against 1.26 J/m²). The work functions of 41 faces, nearly all of elements, were 0.31 eV off, and 0.11 eV too low on average. Works between other compounds, and the distance, are unchecked. About a fifth of the library was added after this comparison: most of its magnets, ordered alloys and semimetals, every crystal of over 24 atoms, and those with Pr, Nd or a noble gas.", "properties": {"work of separation": {"bar": "missed, with an error in a change of 1.18 J/m², against a bar of 0.45 and 1.44 for predicting no change", "least_change_taken_as_resolved": "1.45 J/m²"}, "contact potential": {"bar": "missed, with an error in a change of 0.41 eV, against a bar of 0.30 and 0.82 for predicting no change", "least_change_taken_as_resolved": "0.45 eV"}}}, "warnings": ["Nothing tests how far the two crystals would react in time, or whether this interface could be grown. Other faces, endings or oxygen contents can give very different values."], "caution": "Some of these results are doubtful; see the notes after them.", "substrate": {"formula": "Ru", "space_group": "P6_3/mmc", "lattice_lengths_A": [2.699, 2.699, 4.267], "face": "(0001)", "cells_in_the_ending": 1, "outer_planes_before_relaxing": "Ru, Ru at 2.1 Å", "bare_work_function_eV": 5.15}, "film": {"formula": "AuSn4", "space_group": "Ccce", "lattice_lengths_A": [6.533, 11.803, 6.516], "face": "(110)", "cells_in_the_ending": 1, "outer_planes_before_relaxing": "Sn, AuSn at 1.1 Å, Sn at 1.4 Å, Sn at 2.3 Å", "on_the_relaxed_bare_face": "each element's outermost atom lies at a depth of 0.0 Å for Sn and 1.1 Å for Au", "note": "The lattice lengths are the unstrained crystal's, and the bare levels the strained film's.", "bare_work_function_eV": 4.36}, "fit": "2 cells of AuSn₄(110) on 15 of Ru(0001), with [1-12] along [7-5-20], in 94.6 Å² and 140 atoms; the film is strained by +4.0% and +3.6% in the plane and −4.0% along its normal", "values": {"work_of_separation_J_per_m2": 3.01, "shortest_distance_across_A": 2.57, "contact_potential_eV": -0.79}, "standard_errors": {"work_of_separation_J_per_m2": 0.03, "contact_potential_eV": 0.03, "shortest_distance_across_A": 0.04}, "definitions": {"work_of_separation_J_per_m2": "The energy to part the interface into two relaxed slabs, with the film still strained.", "shortest_distance_across_A": "The shortest distance between an atom of the substrate and one of the film.", "contact_potential_eV": "The film's work function less the substrate's, on the bare faces that join.", "standard_errors": "Rough allowances for tied endings, a field in a slab, charge in r²SCAN's bands or a semimetal's gap on the k-mesh. They aren't statistical, and leave out the method's own error."}, "search": ["the learned potential PET-MAD, with D3's dispersion, relaxed 48 placings of 3 pairs of endings, and has a work of separation of 2.69 J/m² for this one", "Ru ends, before relaxing and in one cell of its face, in Ru, Ru at 2.1 Å", "AuSn₄ ends, before relaxing and in one cell of its face, in Sn, AuSn at 1.1 Å, Sn at 1.4 Å, Sn at 2.3 Å"], "other_endings": ["in the same DFT with AuSn₄ ending in Sn, AuSn at 1.6 Å, Sn at 1.9 Å, Sn at 2.9 Å, which ranks 0.03 J/m² behind: contact potential −0.85 eV and work of separation 3.01 J/m², with a bare work function of 4.29 eV for AuSn₄ and Sn–Ru nearest across (its joined cell's furthest atom, of Sn, moved 2.96 Å; less sure, for a rearranged joined cell and a slab that may have changed form)", "in the same DFT with AuSn₄ ending in AuSn, Sn at 0.4 Å, Sn at 1.4 Å, Sn at 1.9 Å, which ranks 0.09 J/m² behind: contact potential −0.78 eV and work of separation 2.94 J/m², with a bare work function of 4.36 eV for AuSn₄ and Sn–Ru nearest across (its joined cell's furthest atom, of Sn, moved 1.45 Å; less sure, for a rearranged joined cell and a slab that may have changed form)", "another pair of endings ties with the first, in this ranking or in the potential's alone, so its values could have come first"], "bonding": "shortest distance across 2.57 Å (Sn–Ru, the film's atom first); contacts within 1.17 times their covalent radii and 0.7 Å of both atoms' shortest: Sn–Ru 25.4 per nm² at 2.57–3.22 Å, Au–Ru 6.3 per nm² at 2.77–2.93 Å", "structure": {"cell_A": [[-2.699, 9.35, 0.0], [-9.447, -2.338, 0.0], [0.0, 0.0, 38.4]], "symbols": "Ru Ru Ru Ru Ru Ru Ru Ru Ru Ru Ru Ru Ru Ru Ru Ru Ru Ru Ru Ru Ru Ru Ru Ru Ru Ru Ru Ru Ru Ru Ru Ru Ru Ru Ru Ru Ru Ru Ru Ru Ru Ru Ru Ru Ru Ru Ru Ru Ru Ru Ru Ru Ru Ru Ru Ru Ru Ru Ru Ru Ru Ru Ru Ru Ru Ru Ru Ru Ru Ru Ru Ru Ru Ru Ru Ru Ru Ru Ru Ru Ru Ru Ru Ru Ru Ru Ru Ru Ru Ru Sn Sn Au Sn Sn Sn Sn Au Sn Sn Sn Sn Au Sn Sn Sn Sn Au Sn Sn Sn Sn Au Sn Sn Sn Sn Au Sn Sn Sn Sn Au Sn Sn Sn Sn Au Sn Sn Sn Sn Au Sn Sn Sn Sn Au Sn Sn", "substrate_atoms": 90, "positions_from_the_learned_potential_A": [[-8.1, 1.56, 6.84], [-6.75, 0.78, 8.89], [-8.1, 1.56, 11.04], [-6.74, 0.78, 13.16], [-8.09, 1.55, 15.29], [-6.77, 0.77, 17.42], [-9.45, 3.89, 6.84], [-8.1, 3.12, 8.89], [-9.45, 3.89, 11.04], [-8.09, 3.12, 13.16], [-9.44, 3.89, 15.29], [-8.09, 3.1, 17.41], [-10.8, 6.23, 6.84], [-9.45, 5.45, 8.89], [-10.8, 6.23, 11.04], [-9.45, 5.45, 13.16], [-10.8, 6.23, 15.33], [-9.41, 5.44, 17.35], [-5.4, 1.56, 6.84], [-4.05, 0.78, 8.89], [-5.4, 1.56, 11.04], [-4.05, 0.78, 13.17], [-5.4, 1.56, 15.32], [-4.05, 0.77, 17.41], [-6.75, 3.89, 6.84], [-5.4, 3.12, 8.89], [-6.75, 3.89, 11.04], [-5.4, 3.11, 13.17], [-6.74, 3.89, 15.33], [-5.37, 3.1, 17.42], [-8.1, 6.23, 6.84], [-6.75, 5.45, 8.89], [-8.1, 6.23, 11.04], [-6.74, 5.45, 13.17], [-8.09, 6.22, 15.29], [-6.76, 5.46, 17.44], [-6.75, -0.78, 6.84], [-8.1, 7.79, 8.89], [-6.75, -0.78, 11.04], [-8.1, 7.79, 13.16], [-6.74, -0.78, 15.31], [-8.11, 7.76, 17.37], [-2.7, 1.56, 6.84], [-1.35, 0.78, 8.89], [-2.7, 1.56, 11.04], [-1.36, 0.77, 13.16], [-2.7, 1.54, 15.31], [-1.35, 0.79, 17.39], [-4.05, 3.89, 6.84], [-2.7, 3.12, 8.89], [-4.05, 3.89, 11.04], [-2.71, 3.11, 13.16], [-4.06, 3.9, 15.3], [-2.65, 3.14, 17.3], [-5.4, 6.23, 6.84], [-4.05, 5.45, 8.89], [-5.4, 6.23, 11.04], [-4.05, 5.46, 13.17], [-5.4, 6.23, 15.33], [-4.06, 5.44, 17.43], [-4.05, -0.78, 6.84], [-5.4, 7.79, 8.89], [-4.05, -0.78, 11.04], [-5.4, 7.79, 13.18], [-4.06, -0.78, 15.32], [-5.4, 7.83, 17.4], [-9.45, -0.78, 6.84], [-8.1, -1.56, 8.89], [-9.45, -0.78, 11.04], [-8.09, -1.56, 13.16], [-9.46, -0.79, 15.26], [-8.11, -1.53, 17.36], [-1.35, 3.89, 6.84], [-9.45, 0.78, 8.89], [-1.35, 3.89, 11.04], [-9.44, 0.78, 13.15], [-1.34, 3.92, 15.24], [-9.5, 0.75, 17.3], [-2.7, 6.23, 6.84], [-10.8, 3.12, 8.89], [-2.7, 6.23, 11.04], [-10.8, 3.13, 13.15], [-2.7, 6.23, 15.34], [-10.77, 3.08, 17.38], [-4.05, 8.57, 6.84], [-2.7, 7.79, 8.89], [-4.05, 8.57, 11.04], [-2.7, 7.79, 13.17], [-4.04, 8.57, 15.33], [-2.7, 7.8, 17.44], [-0.76, 2.02, 31.56], [-5.33, 8.17, 30.75], [-3.33, 1.54, 30.42], [-2.64, 6.49, 30.55], [-8.25, -2.01, 29.89], [-1.41, 3.11, 28.89], [-3.64, 0.11, 27.99], [-6.52, -0.64, 28.02], [-3.51, 8.14, 28.02], [-9.08, -0.45, 26.86], [-3.47, 2.76, 26.36], [-2.23, 5.98, 25.4], [-2.78, 8.88, 25.26], [-5.57, 7.9, 25.12], [-1.67, 1.71, 24.16], [-7.66, -1.24, 23.69], [-3.03, 7.69, 22.65], [-9.12, 0.85, 22.48], [-3.77, 0.32, 22.41], [-2.41, 3.82, 21.87], [-0.46, 0.87, 20.93], [-5.61, 6.54, 19.74], [-2.73, 0.03, 19.77], [-2.66, 5.97, 19.7], [-10.5, 6.41, 19.59], [-6.83, 5.53, 31.56], [-8.7, 2.33, 30.75], [-9.41, 5.05, 30.42], [-6.01, 0.65, 30.55], [-4.88, 3.83, 29.89], [-7.49, 6.61, 28.89], [-9.71, 3.61, 27.99], [-3.14, 5.2, 28.02], [-6.88, 2.3, 28.02], [-5.71, 5.4, 26.86], [-9.54, 6.27, 26.36], [-5.6, 0.13, 25.4], [-6.15, 3.04, 25.26], [-8.94, 2.06, 25.12], [-7.75, 5.22, 24.16], [-4.46, 4.7, 23.68], [-6.41, 2.0, 22.5], [-5.81, 6.87, 22.52], [-9.77, 3.78, 22.45], [-8.5, 7.0, 21.72], [-6.58, 3.75, 19.78], [-8.51, 1.13, 19.68], [-9.31, 3.89, 19.76], [-5.65, -0.16, 19.69], [-3.74, 2.61, 19.62]], "relaxed_positions_A": [[-8.1, 1.56, 6.84], [-6.75, 0.78, 8.89], [-8.1, 1.56, 11.04], [-6.74, 0.76, 13.2], [-8.11, 1.54, 15.29], [-6.78, 0.78, 17.37], [-9.45, 3.89, 6.84], [-8.1, 3.12, 8.89], [-9.45, 3.89, 11.04], [-8.08, 3.11, 13.19], [-9.45, 3.87, 15.28], [-8.1, 3.08, 17.39], [-10.8, 6.23, 6.84], [-9.45, 5.45, 8.89], [-10.8, 6.23, 11.04], [-9.44, 5.45, 13.19], [-10.8, 6.23, 15.33], [-9.45, 5.4, 17.32], [-5.4, 1.56, 6.84], [-4.05, 0.78, 8.89], [-5.4, 1.56, 11.04], [-4.05, 0.77, 13.19], [-5.41, 1.55, 15.32], [-4.04, 0.77, 17.38], [-6.75, 3.89, 6.84], [-5.4, 3.12, 8.89], [-6.75, 3.89, 11.04], [-5.4, 3.11, 13.19], [-6.75, 3.88, 15.33], [-5.38, 3.1, 17.4], [-8.1, 6.23, 6.84], [-6.75, 5.45, 8.89], [-8.1, 6.23, 11.04], [-6.74, 5.44, 13.2], [-8.1, 6.22, 15.32], [-6.75, 5.44, 17.43], [-6.75, -0.78, 6.84], [-8.1, 7.79, 8.89], [-6.75, -0.78, 11.04], [-8.1, 7.78, 13.2], [-6.76, -0.79, 15.34], [-8.11, 7.79, 17.41], [-2.7, 1.56, 6.84], [-1.35, 0.78, 8.89], [-2.7, 1.56, 11.04], [-1.34, 0.77, 13.19], [-2.71, 1.54, 15.29], [-1.37, 0.76, 17.4], [-4.05, 3.89, 6.84], [-2.7, 3.12, 8.89], [-4.05, 3.89, 11.04], [-2.7, 3.11, 13.19], [-4.06, 3.89, 15.31], [-2.67, 3.12, 17.29], [-5.4, 6.23, 6.84], [-4.05, 5.45, 8.89], [-5.4, 6.23, 11.04], [-4.05, 5.45, 13.2], [-5.41, 6.22, 15.34], [-4.06, 5.44, 17.42], [-4.05, -0.78, 6.84], [-5.4, 7.79, 8.89], [-4.05, -0.78, 11.04], [-5.4, 7.78, 13.2], [-4.06, -0.79, 15.32], [-5.41, 7.8, 17.39], [-9.45, -0.78, 6.84], [-8.1, -1.56, 8.89], [-9.45, -0.78, 11.04], [-8.09, -1.57, 13.2], [-9.45, -0.8, 15.32], [-8.11, -1.6, 17.42], [-1.35, 3.89, 6.84], [-9.45, 0.78, 8.89], [-1.35, 3.89, 11.04], [-9.44, 0.76, 13.18], [-1.35, 3.89, 15.26], [-9.47, 0.76, 17.33], [-2.7, 6.23, 6.84], [-10.8, 3.12, 8.89], [-2.7, 6.23, 11.04], [-10.8, 3.12, 13.18], [-2.7, 6.21, 15.33], [-10.78, 3.07, 17.37], [-4.05, 8.57, 6.84], [-2.7, 7.79, 8.89], [-4.05, 8.57, 11.04], [-2.7, 7.78, 13.2], [-4.06, 8.57, 15.33], [-2.7, 7.78, 17.38], [-0.78, 2.41, 31.59], [-5.35, 8.56, 30.79], [-3.36, 1.93, 30.45], [-2.66, 6.88, 30.58], [-8.27, -1.62, 29.92], [-1.44, 3.5, 28.92], [-3.66, 0.49, 28.02], [-6.54, -0.26, 28.06], [-3.53, 8.53, 28.06], [-9.1, -0.06, 26.89], [-3.49, 3.15, 26.39], [-2.25, 6.37, 25.44], [-2.8, 9.27, 25.3], [-5.59, 8.29, 25.16], [-1.7, 2.1, 24.19], [-7.84, -0.75, 23.76], [-2.9, 8.09, 22.58], [-9.15, 1.3, 22.49], [-3.72, 0.7, 22.43], [-2.42, 4.1, 21.88], [-0.08, 0.02, 19.75], [-5.65, 6.52, 19.75], [-2.81, 0.07, 19.83], [-2.65, 6.18, 19.67], [-9.23, 6.57, 19.63], [-6.86, 5.92, 31.59], [-8.73, 2.72, 30.79], [-9.43, 5.44, 30.45], [-6.03, 1.03, 30.58], [-4.9, 4.22, 29.92], [-7.51, 7.0, 28.92], [-9.74, 4.0, 28.02], [-3.17, 5.59, 28.06], [-6.91, 2.69, 28.06], [-5.73, 5.78, 26.89], [-9.57, 6.66, 26.39], [-5.63, 0.52, 25.44], [-6.18, 3.43, 25.3], [-8.96, 2.45, 25.16], [-7.77, 5.6, 24.19], [-4.43, 5.06, 23.72], [-6.38, 2.36, 22.58], [-5.62, 7.22, 22.45], [-9.75, 4.14, 22.47], [-8.4, 7.65, 22.11], [-6.59, 3.72, 19.78], [-8.65, 0.99, 19.78], [-9.34, 3.79, 19.77], [-5.64, 0.15, 19.67], [-3.64, 2.73, 19.64]], "largest_force_eV_per_A": 0.061}, "notes_on_the_results": {"warnings": ["The joined cell has rearranged, moving an atom of Sn in AuSn₄ by 1.8 Å, and another search could end elsewhere.", "In the joined cell, through much of the slab of AuSn₄, some distances between neighbours have changed by about 0.4 Å beyond any strain, so it may no longer have the structure that is named."]}, "run_times": ["structure search with the learned potential PET-MAD and D3 (140 atoms): 339 s on 16 vCPUs (AMD EPYC).", "r²SCAN+rVV10 relaxation of a slab in our DFT code, 7 runs (50 to 140 atoms): 59 to 964 s each on 16 vCPUs (AMD EPYC, Intel Xeon).", "r²SCAN+rVV10 single point of a slab in our DFT code, 3 runs (140 atoms): 177 to 445 s each on 60 vCPUs (AMD EPYC, Intel Xeon).", "r²SCAN+rVV10 single point of a slab in our DFT code, 4 runs (50 to 90 atoms): 58 to 108 s each on 16 vCPUs (AMD EPYC)."]}